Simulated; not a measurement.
{"material": "amorphous SiO₂/largely crystalline HfO₂ with an oxide layer of 50% Al and 50% Tc", "family": "dipole layers between amorphous silica and largely crystalline hafnia", "design": {"dopant": "Tc", "codopant": "Al", "share": 50}, "added_cations_1e14_per_cm2": {"Al": 3.63, "Tc": 3.63}, "method": "Learned potentials made this structure. NEP89 quenched the two films, and PET-MAD relaxed them, and then, with every mass set to 25 u, melted the middle of the stack at 5000 K, held it at 3200 K for 4.5 ps, cooled it to 1400 K in 9 ps and then to 100 K, and relaxed it. r²SCAN at 500 eV (PAW, Γ point, dipole correction) then relaxed it for up to 12 steps, towards 0.12 eV/Å. Atoms tagged 0 stayed where the potentials put them, and those tagged 2 moved as one body. The undoped stacks' and crystalline oxides' values were calculated beforehand in the DFT code, with the same PAW files. A threshold shift is the vacuum step of a blank, which is the same stack with a layer of HfO₂, less this stack's. In trials with Tc alone, no chain of bonds joined the silica to the hafnia in 8 of 11 cells. The shift of such a cell is that of two separate faces with the oxide between them, and not of a bonded gate stack.", "check_against_measurements": "This method missed its check: for six elements, differences between mean shifts were 0.32 V off, where 0.25 was allowed and predicting no change gives 0.44. That supports a large change's direction, and not its size. The other quantities are unchecked. Measured with Al alone, in other stacks: +40 mV for each 10¹⁴/cm² (Suarez-Segovia et al., IEEE Electron Device Letters), and +0.12 V for 0.56 nm of its oxide (Zheng et al., IEEE Transactions on Electron Devices, 2022). No measured shift was compared for Tc.", "limits": "There is no silicon channel, gate metal or fixed charge, and the layer was put at the interface by hand. The potentials have no explicit long-range electrostatics. PET-MAD's energies favour large dipoles more than r²SCAN's do, so it probably exaggerates differences between layers. The slab's free faces can set its gap. The melt's height is fixed by an assumed volume for each oxide, which the added thickness mostly repeats.", "note": "This is one small glass. Its step scatters from glass to glass by 0.6 to 1.2 V, depending on the layer, so only the mean of many is a prediction. A state's shares are as the DFT code divides it among the atoms, and another division would give other shares.", "zero_of_the_shifts": "The blank only adds HfO₂ to HfO₂, which should shift nothing, yet its vacuum step lies 0.26 ± 0.05 V from that of the stack with no layer, for an unknown cause. So the zero of these shifts is unsure by about that much, and those from the blank were mostly more negative than the measured ones.", "r2SCAN": {"vacuum_step_hafnia_less_silica_eV": -0.381, "slab_gap_eV": 0.871, "highest_filled_state_shares": {"Si": 0.0, "O": 0.95, "Hf": 0.04, "Tc": 0.0, "Al": 0.0}, "lowest_empty_state_shares": {"Si": 0.0, "O": 0.49, "Hf": 0.01, "Tc": 0.49, "Al": 0.01}, "threshold_shift_V": -1.711, "largest_force_left_eV_per_angstrom": 0.092, "dopants": {"Al": {"effective_coordination_number": 4.15, "oxygen_bond_angstrom": 1.799, "share_of_its_oxygens_on_Si": 0.25, "share_of_its_oxygens_on_Hf": 0.62}, "Tc": {"effective_coordination_number": 4.13, "oxygen_bond_angstrom": 1.746, "share_of_its_oxygens_on_Si": 0.06, "share_of_its_oxygens_on_Hf": 0.56}}, "Si_O_Si_bridges": 43, "oxygens_on_one_Si": 10, "O_O_bonds": 0}, "structure_from_the_learned_potentials": {"cell_angstrom": [10.5, 10.5, 30.0], "elements": "Si O Si Si Si O O O O Si O O Si O O O O O Si O O Si O O Si Si O Si O Si O O O O Si O O Si O Si O O O Si Si O Si Si Si O Si O O O Si O O O O O O O O Si O O O O O Si O O O Hf Hf Hf Hf Hf Hf O Hf O Hf O O O O O Hf Hf O O O O Hf O O O Hf O O O O O Hf O O O O Hf Hf Hf Hf O O O O O O O O Hf O Hf O O O Hf O O O O Hf O O O O Hf O Hf O O Hf O Tc O O O O Tc O Al O Tc O Al O O O O O Tc O O O O Al O O O Al O", "tags": "1111011000111011111000110010011000100100011110010011110001100100001101111212212111112121222112222111121212112122121122111121122111221122222212221111111111111111111111111111", "positions_angstrom": [[9.271, 8.674, 11.744], [9.441, 10.243, 12.262], [6.439, 8.06, 11.577], [2.676, 7.909, 9.12], [8.864, 7.868, 6.162], [0.658, 1.504, 13.5], [3.929, 3.773, 16.59], [5.533, 2.681, 6.5], [7.373, 4.471, 5.86], [2.384, 2.802, 8.715], [3.357, 9.377, 9.117], [9.392, 4.041, 10.139], [6.52, 5.439, 10.621], [10.433, 10.126, 8.39], [1.424, 9.987, 11.675], [8.788, 1.836, 9.233], [9.179, 8.325, 10.126], [0.147, 1.674, 10.995], [7.95, 7.669, 9.253], [9.747, 3.645, 5.211], [7.304, 3.575, 8.304], [9.928, 2.061, 5.591], [6.082, 6.498, 11.749], [0.06, 7.856, 12.277], [4.35, 5.27, 8.619], [6.373, 3.944, 7.01], [2.082, 7.607, 10.584], [0.784, 9.171, 7.378], [3.167, 4.187, 8.5], [2.934, 9.396, 14.051], [2.652, 8.111, 13.065], [6.188, 0.344, 5.481], [8.029, 0.079, 7.326], [1.421, 7.861, 8.064], [0.183, 3.286, 10.823], [2.064, 2.247, 7.252], [4.922, 0.519, 7.833], [9.748, 2.509, 16.195], [10.311, 8.581, 6.241], [8.949, 4.845, 5.992], [3.718, 6.763, 8.699], [8.5, 2.389, 12.856], [7.842, 8.281, 12.373], [8.878, 3.521, 8.681], [4.106, 0.313, 9.253], [1.906, 10.106, 6.695], [2.13, 1.106, 6.118], [0.362, 0.627, 12.179], [5.07, 1.144, 6.333], [5.334, 5.141, 7.351], [5.035, 10.487, 12.25], [5.26, 8.866, 12.245], [3.109, 1.578, 9.462], [7.634, 6.099, 9.636], [7.746, 10.481, 5.72], [3.649, 1.097, 5.535], [9.071, 6.394, 5.487], [5.192, 4.907, 9.929], [7.055, 4.152, 11.444], [9.815, 1.931, 7.22], [0.899, 1.515, 5.12], [7.529, 0.905, 19.034], [9.45, 4.824, 7.549], [9.256, 0.728, 8.159], [8.181, 7.773, 7.647], [7.981, 8.925, 5.281], [2.525, 3.981, 14.209], [6.338, 0.702, 12.812], [8.751, 1.072, 5.003], [1.566, 8.363, 11.903], [6.65, 8.401, 9.966], [1.161, 3.382, 9.545], [5.229, 9.184, 20.553], [7.08, 9.152, 24.568], [0.052, 5.059, 17.524], [8.83, 6.568, 23.469], [5.327, 1.317, 23.466], [3.696, 5.275, 20.908], [5.327, 6.566, 23.47], [5.333, 6.524, 21.374], [8.967, 2.179, 19.558], [5.352, 1.043, 21.358], [7.316, 9.506, 16.781], [1.478, 9.766, 14.62], [1.826, 10.447, 24.937], [8.87, 1.069, 21.305], [0.082, 5.16, 22.989], [1.614, 6.233, 21.402], [0.079, 9.155, 24.568], [1.827, 6.567, 23.473], [0.075, 10.409, 22.984], [1.783, 1.088, 21.397], [1.563, 3.259, 18.24], [3.576, 10.404, 22.982], [0.078, 3.903, 24.57], [7.079, 2.43, 23.178], [1.826, 2.753, 24.994], [5.197, 4.293, 20.226], [5.376, 7.583, 19.341], [3.124, 9.634, 19.024], [3.358, 6.865, 19.7], [8.829, 8.004, 24.995], [0.038, 1.151, 16.56], [5.327, 10.445, 24.939], [7.057, 10.327, 20.627], [0.079, 7.685, 23.178], [0.357, 1.038, 19.408], [3.184, 1.568, 19.447], [8.826, 10.446, 24.943], [3.638, 0.006, 20.9], [8.829, 1.317, 23.468], [3.578, 9.153, 24.567], [8.862, 7.713, 19.066], [1.828, 8.007, 24.997], [2.458, 3.63, 20.81], [0.454, 5.563, 19.307], [7.08, 10.403, 22.983], [3.577, 7.679, 23.181], [8.444, 2.244, 15.331], [8.934, 9.762, 15.087], [9.259, 9.116, 17.563], [7.841, 0.686, 14.162], [0.078, 2.437, 23.175], [6.974, 5.131, 20.834], [6.679, 7.964, 15.818], [7.079, 7.68, 23.179], [8.825, 5.195, 24.94], [0.142, 9.766, 16.145], [8.973, 6.091, 21.226], [7.028, 8.818, 18.78], [5.328, 2.753, 24.992], [3.574, 5.152, 22.987], [0.141, 10.017, 20.895], [0.072, 3.349, 20.509], [7.076, 5.154, 22.984], [3.577, 2.43, 23.179], [5.326, 5.194, 24.942], [3.577, 3.902, 24.57], [8.83, 2.754, 24.996], [1.825, 1.319, 23.465], [3.909, 8.886, 15.27], [5.328, 8.004, 24.993], [7.078, 3.901, 24.568], [1.828, 5.196, 24.949], [7.591, 3.831, 13.136], [7.91, 3.611, 20.18], [2.018, 9.072, 21.222], [8.551, 5.064, 13.728], [0.57, 3.969, 12.221], [3.396, 9.677, 17.287], [6.607, 0.384, 15.575], [1.817, 7.597, 20.231], [4.899, 0.359, 10.662], [1.681, 2.45, 19.748], [4.357, 6.081, 15.07], [0.861, 3.22, 13.771], [3.708, 0.091, 13.211], [6.232, 3.657, 14.104], [0.19, 3.606, 15.399], [2.901, 0.686, 16.744], [8.738, 9.104, 20.731], [3.198, 4.86, 15.569], [9.448, 3.286, 17.638], [1.882, 5.592, 16.434], [0.308, 8.285, 19.629], [1.865, 8.734, 16.98], [5.016, 7.607, 15.863], [5.139, 9.918, 17.344], [9.273, 6.443, 17.472], [4.52, 7.485, 17.522], [0.058, 5.181, 21.055], [7.07, 6.447, 19.337]]}, "structure_after_r2SCAN": {"cell_angstrom": [10.5, 10.5, 30.0], "elements": "Si O Si Si Si O O O O Si O O Si O O O O O Si O O Si O O Si Si O Si O Si O O O O Si O O Si O Si O O O Si Si O Si Si Si O Si O O O Si O O O O O O O O Si O O O O O Si O O O Hf Hf Hf Hf Hf Hf O Hf O Hf O O O O O Hf Hf O O O O Hf O O O Hf O O O O O Hf O O O O Hf Hf Hf Hf O O O O O O O O Hf O Hf O O O Hf O O O O Hf O O O O Hf O Hf O O Hf O Tc O O O O Tc O Al O Tc O Al O O O O O Tc O O O O Al O O O Al O", "tags": "1111011000111011111000110010011000100100011110010011110001100100001101111212212111112121222112222111121212112122121122111121122111221122222212221111111111111111111111111111", "positions_angstrom": [[9.325, 8.578, 11.73], [9.524, 10.147, 12.205], [6.503, 7.95, 11.573], [2.672, 7.895, 9.11], [8.864, 7.868, 6.162], [0.804, 1.338, 13.433], [4.358, 3.511, 16.385], [5.533, 2.681, 6.5], [7.373, 4.471, 5.86], [2.384, 2.802, 8.715], [3.342, 9.369, 9.128], [9.417, 3.992, 10.163], [6.566, 5.344, 10.602], [10.433, 10.126, 8.39], [1.488, 9.859, 11.609], [8.781, 1.826, 9.234], [9.223, 8.214, 10.122], [0.214, 1.583, 10.941], [7.988, 7.579, 9.244], [9.747, 3.645, 5.211], [7.304, 3.575, 8.304], [9.928, 2.061, 5.591], [6.244, 6.373, 11.793], [0.097, 7.752, 12.289], [4.35, 5.27, 8.619], [6.373, 3.944, 7.01], [2.063, 7.499, 10.538], [0.784, 9.171, 7.378], [3.167, 4.187, 8.5], [3.06, 9.172, 14.003], [2.726, 7.937, 12.978], [6.188, 0.344, 5.481], [8.029, 0.079, 7.326], [1.421, 7.861, 8.064], [0.206, 3.206, 10.827], [2.064, 2.247, 7.252], [4.922, 0.519, 7.833], [9.902, 2.197, 16.108], [10.311, 8.581, 6.241], [8.949, 4.845, 5.992], [3.718, 6.763, 8.699], [8.541, 2.17, 12.689], [7.884, 8.26, 12.376], [8.882, 3.513, 8.69], [4.108, 0.3, 9.256], [1.906, 10.106, 6.695], [2.13, 1.106, 6.118], [0.448, 0.515, 12.106], [5.07, 1.144, 6.333], [5.334, 5.141, 7.351], [5.085, 10.352, 12.222], [5.268, 8.726, 12.164], [3.123, 1.578, 9.461], [7.673, 6.003, 9.602], [7.746, 10.481, 5.72], [3.649, 1.097, 5.535], [9.071, 6.394, 5.487], [5.184, 4.931, 9.938], [7.032, 3.976, 11.342], [9.815, 1.931, 7.22], [0.899, 1.515, 5.12], [7.817, 0.28, 18.782], [9.45, 4.824, 7.549], [9.256, 0.728, 8.159], [8.181, 7.773, 7.647], [7.981, 8.925, 5.281], [2.748, 3.69, 14.123], [6.409, 0.498, 12.809], [8.751, 1.072, 5.003], [1.6, 8.242, 11.875], [6.689, 8.288, 9.966], [1.166, 3.368, 9.548], [5.435, 8.568, 20.389], [7.339, 8.524, 24.41], [0.351, 4.597, 17.389], [9.089, 5.94, 23.311], [5.586, 0.689, 23.308], [3.953, 4.679, 20.74], [5.586, 5.938, 23.312], [5.602, 5.92, 21.214], [9.212, 1.613, 19.409], [5.611, 0.419, 21.179], [7.509, 9.248, 16.8], [1.619, 9.561, 14.576], [2.085, 9.819, 24.779], [9.108, 0.463, 21.114], [0.342, 4.532, 22.832], [1.877, 5.627, 21.25], [0.338, 8.527, 24.411], [2.086, 5.939, 23.315], [0.334, 9.781, 22.827], [2.018, 0.483, 21.233], [1.794, 2.688, 18.099], [3.835, 9.776, 22.824], [0.338, 3.275, 24.413], [7.338, 1.802, 23.021], [2.085, 2.125, 24.836], [5.45, 3.784, 19.95], [5.605, 6.976, 19.172], [3.224, 8.98, 18.928], [3.602, 6.286, 19.549], [9.089, 7.376, 24.838], [0.129, 0.819, 16.477], [5.586, 9.817, 24.781], [7.284, 9.738, 20.446], [0.338, 7.057, 23.02], [0.601, 0.44, 19.231], [3.435, 0.956, 19.295], [9.085, 9.818, 24.785], [3.872, -0.605, 20.758], [9.088, 0.689, 23.31], [3.838, 8.525, 24.409], [9.085, 7.192, 18.908], [2.087, 7.379, 24.839], [2.715, 3.044, 20.642], [0.726, 4.985, 19.189], [7.339, 9.775, 22.825], [3.836, 7.051, 23.023], [8.648, 2.041, 15.146], [9.083, 9.528, 15.028], [9.454, 8.682, 17.468], [7.931, 0.436, 14.153], [0.337, 1.809, 23.018], [7.243, 4.558, 20.668], [6.879, 7.772, 15.699], [7.338, 7.052, 23.022], [9.084, 4.567, 24.782], [0.281, 9.43, 16.078], [9.225, 5.452, 21.07], [7.214, 8.276, 18.662], [5.587, 2.125, 24.835], [3.834, 4.524, 22.829], [0.391, 9.431, 20.745], [0.311, 2.742, 20.36], [7.335, 4.526, 22.827], [3.836, 1.802, 23.021], [5.585, 4.566, 24.785], [3.836, 3.273, 24.412], [9.089, 2.126, 24.838], [2.084, 0.691, 23.307], [4.058, 8.572, 15.161], [5.588, 7.376, 24.835], [7.338, 3.273, 24.41], [2.087, 4.568, 24.792], [7.616, 3.577, 13.01], [8.082, 2.93, 20.14], [2.241, 8.46, 21.122], [8.544, 4.825, 13.618], [0.618, 3.831, 12.248], [3.485, 9.2, 17.21], [6.793, 0.188, 15.638], [2.056, 7.01, 20.099], [4.913, 0.312, 10.661], [1.94, 1.848, 19.593], [4.575, 5.818, 14.838], [1.034, 3.029, 13.74], [3.785, -0.075, 13.214], [6.28, 3.313, 13.989], [0.401, 3.323, 15.392], [2.91, 0.218, 16.792], [8.962, 8.51, 20.58], [3.509, 4.568, 15.438], [9.612, 2.912, 17.566], [2.218, 5.218, 16.375], [0.548, 7.703, 19.485], [2.003, 8.236, 16.784], [5.239, 7.336, 15.727], [5.226, 9.469, 17.279], [9.604, 5.999, 17.3], [4.745, 6.962, 17.338], [0.324, 4.563, 20.917], [7.354, 5.892, 19.163]]}, "run_times": ["melt and quench of 2 cells with the learned potential PET-MAD, 64 runs (172 atoms): 3,551 to 6,414 s each on 4 vCPUs (AMD EPYC, Intel Xeon).", "r²SCAN relaxation, 128 runs (172 atoms): 168 to 1,793 s each on 16 vCPUs (AMD EPYC, Intel Xeon).", "HSE06 single point, 2 runs (172 atoms): 1,101 to 1,253 s each on 16 vCPUs (AMD EPYC, Intel Xeon)."]}